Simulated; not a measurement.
{"formula": "VO2", "space_group": "C2/c", "property": "band gap", "method": {"name": "HSE06, without phonons or spin–orbit coupling", "program": "dft", "known_error": "In our tests on seven magnetic oxides of Ti or V, HSE06's gap was 0.9 to 2.2 eV wider than the measured one."}, "notes": ["The least direct gap is taken within one spin.", "HSE06's band edges were sought on its k-mesh, at points where the ground state's bands lie at or near their edges, and where its own levels pointed to a narrower gap. So a place that symmetry doesn't fix is usually taken from those bands, and is only rough.", "HSE06 can hold up moments and open a false gap in a compound that is really a metal, as many with one d electron or a mixed valence are.", "Coordinates of k are in the reciprocal axes of the conventional cell.", "The remaining notes are on the crystal's structure and ground state.", "r²SCAN+U can choose the wrong magnetic order, or give one to a crystal that really has none.", "With a U, an order of the d orbitals can distort a crystal far more than it really does."], "caution": "The crystal's structure or ground state is in some doubt; see the notes after the results.", "structure": {"cell": {"a": 5.586, "b": 8.249, "c": 6.213, "beta": 91.24}, "sites": [["V", "4a", 0, 0, 0], ["V", "4e", 0, 0.3569, 0.25], ["O", "8f", 0.0005, 0.2366, 0.0352], ["O", "8f", 0.2347, 0.0234, 0.7461]], "relaxed_in": "r²SCAN+U (U = 1 eV on V)", "starting_structure": "a calculated one from the Open Quantum Materials Database"}, "values": {"band_gap_eV": 1.96, "gap_type": "indirect", "valence_top_at": "near k = (0.23, 1, 0.49)", "conduction_bottom_at": "Γ", "least_direct_gap_eV": 2.17, "least_direct_gap_at": "Γ", "sizes_of_the_largest_moments_within_atomic_spheres_μB": {"V": 1.51}}, "measured": ["Measured on VO2 (monoclinic): band gap 0.6 eV (semiconducting phase, approximate value).", "Measured on VO2 (monoclinic M1, P21/c): optical gap 0.6 eV (insulating phase)."], "ground_state": {"method": "r²SCAN+U", "program": "dft", "energy_above_hull_meV_per_atom": 22, "band_gap_eV": 0.72, "magnetic_order": "ferromagnetic", "kind_of_order_is_decided_in_this_method": false}, "notes_on_the_results": {"notes": ["Both edges belong to the majority spin.", "The remaining notes are on the crystal's structure and ground state.", "The crystal's relaxation began in space group Cmcm with 12 atoms in the primitive cell, and didn't keep that symmetry.", "The crystal lies 22 meV per atom above another structure of this formula, one from our own calculations in space group P2_1/c.", "Another structure of this formula, a measured one (COD 3000344) in space group P2_1/c, lies 13 meV per atom below the crystal.", "The magnetic order is undecided, since the lowest states are too close to rank with confidence."]}, "run_times": {"this_property": ["HSE06 single point with band energies (12 atoms, 63 k-points, bands at 7 k-points, spin-polarised): 61 s on 16 vCPUs (AMD EPYC)."]}}